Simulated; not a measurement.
{"film": "amorphous In–Zn oxide (In:Zn = 1:2)", "defect": "one added H", "method": "Plane-wave PAW DFT in VASP 6.6.1, with the potentials In_d, Ga_d_GW, Zn, O and H, at 450 eV, in a periodic amorphous cell of about 72 metal atoms, made self-consistent at the one k-point (¼, ¼, ¼). Each run begins with a rough one in PBEsol, which in a charged cell gives a BRMIX warning, as it starts from neutral atoms. Every run is a single point at a structure that r²SCAN relaxed in our DFT code, in a cell that a learned potential had quenched. A defect's structure is a minimum from a search about one site. It needn't be the lowest there, nor its charge the stable one. The cell has one defect for about 100 O, and a uniform background cancels any charge. Its O are matched to the perfect film's by the least movement, which also names any vacant site, and a distance from the defect is from the nearest of that site and its H. r²SCAN and LAK are meta-GGAs, and HSE06 is a screened hybrid. A quadrupole coupling, as NMR sees it, is C_Q = eQV_zz/h, where V_zz is the largest principal value in size of the electric field gradient at the nucleus, with the atoms at rest and no spin. η is that tensor's asymmetry, from 0 to 1, and near 1 the sign of C_Q means little. Q is 2.85783 for ²H, −25.58 for ¹⁷O, 772 for ¹¹⁵In, 107 for ⁷¹Ga and 122 for ⁶⁷Zn, in mb (Pyykkö, Mol. Phys. 116, 1328, 2018), the last good to 8%. The cores are frozen, so their polarisation is left out. The atoms described are any H, any hydroxyl's O, the nearest metal to any H on metal and, where electrons are trapped, the nearby metal or pair of metals whose spheres gain most s electrons in r²SCAN. Beside an H, those must also match the metals that hold the electrons in our DFT code. If that leaves no O or no metal, the most changed one is added, which is that within 4 Å whose 1s level the defect moves most, up or down. In, Ga and Zn count as bonded to O within 2.65, 2.35 and 2.5 Å, and to H within 2.45, 2.2 and 2.25, and H to O within 1.3.", "film's_making": "The film is modelled by 7 cubic, periodic and stoichiometric cells of 156 atoms, with no surface and no hydrogen of their own. A learned potential cooled each from a melt, at 10 K/ps from 1,900 to 700 K, at no pressure. 1 more of this film's cells was dropped for beginning to crystallise. r²SCAN relaxed the cells to zero pressure, though a cube keeps a shear stress of about 1 GPa, and aged them: it put a vacancy (neutral, and +2) or a proton at each O, or a hydride beside each metal atom, relaxed, undid that and relaxed again, and kept any form that was over 0.04 eV lower with no O–O or metal–metal bond. A wider search can still find lower ones. A sputtered or ALD film isn't made so, and its structure may differ.", "known_errors": "Against PySCF's r²SCAN with all electrons in 11 small molecules, the gradients at In, Ga and Zn were on average 10 to 12% too small with the usual potentials, and 2 to 4% with semicore ones, which free the next s and p shells. With either they were about 4% too small at O, and 3% too large at H. In four cells of amorphous InGaZnO₄, semicore potentials raised In's by 10%, Ga's by 9% and Zn's by 4%. No value here is corrected for that. In five defects' cells with the usual potentials, a cutoff of 600 eV or four k-points moved an element's in r²SCAN by under 1% on average. No larger cell was tried, and no second code has repeated a film.", "lab_check": "Against seven measured couplings of Zn, Ga and O in crystalline oxides and hydroxides, r²SCAN's median miss was 20%, which misses our bar of 15%, LAK's 20% and HSE06's 18%. r²SCAN's were 20 to 26% too small at three Ga, 43% at the one Zn, and up to 17% too large at three O. With semicore potentials, which we tried afterwards, its median miss was 18%. We found none at In or H, or in a film.", "series": "Quadrupole couplings: added H atoms in amorphous In–Zn oxide (In:Zn = 1:2)", "cell": {"name": "cell 3, site 136", "atoms_with_no_defect": "In24 Zn48 O84", "side_Å": 12.44, "film's_density_g/cm³": 6.17}, "charge": "−1", "hydrogen_is": "H on metal", "atoms_within_4_Å_of_the_defect_or_described_below,_by_their_numbers_in_this_cell,_xyz_in_Å": "H 156: 0.00 0.00 0.00; Zn 53: 0.23 0.35 1.77; In 20: 0.96 -0.50 -1.63; O 147: 1.19 -1.40 1.85; O 93: 2.61 0.49 -0.51; O 136: 0.69 1.59 -2.17; Zn 29: -2.72 0.31 0.50; O 118: -1.71 0.99 2.01; O 86: -2.29 -1.56 0.56; O 141: -1.02 -1.00 -2.50; O 83: 1.43 2.00 1.65; Zn 37: 0.47 -2.84 0.74; In 16: 1.57 2.50 -0.43; O 119: 1.84 -2.29 -0.61; O 81: -2.58 1.28 -1.18; Zn 25: -1.86 -2.27 -1.26; O 152: -0.55 3.18 -0.20; Zn 67: -1.17 2.41 -1.86; In 21: 3.06 -1.16 0.78; Zn 62: -1.69 2.81 1.32; Zn 27: -2.53 0.20 -2.82; O 132: 0.14 0.00 3.81; O 106: -0.82 -3.74 -0.40", "about_this_form": ["This form came from a search for H on metal, which usually isn't the lowest at this charge: in r²SCAN a hydroxyl beside a metal–metal bond is often lower."], "nuclei": [{"nucleus": "²H of atom 156", "is": "an H on metal", "neighbours_(and_how_many_O_each_metal_has)": "Zn at 1.82 Å (4 O), In at 1.96 Å (5 O); nearest O at 2.61 and 2.70 Å", "C_Q_MHz": {"r²SCAN": 0.046, "LAK": 0.047, "HSE06": 0.048}, "η": {"r²SCAN": 0.15, "LAK": 0.15, "HSE06": 0.14}}, {"nucleus": "¹⁷O of atom 147", "is": "the most changed O within 4 Å", "neighbours_(and_how_many_O_each_metal_has)": "Zn at 1.96 Å (4 O), Zn at 1.99 Å (4 O), In at 2.17 Å (6 O), In at 2.21 Å (5 O)", "from_the_defect_Å": 2.61, "in_the_perfect_film": "Zn at 1.93 Å (4 O), Zn at 1.96 Å (4 O), In at 2.17 Å (6 O), In at 2.35 Å (6 O)", "moved_from_there_Å": 0.22, "in_the_perfect_film_in_r²SCAN": {"C_Q_MHz": 1.6, "η": 0.51}, "C_Q_MHz": {"r²SCAN": 1.6, "LAK": 1.54, "HSE06": 1.6}, "η": {"r²SCAN": 0.82, "LAK": 0.83, "HSE06": 0.99}}, {"nucleus": "⁶⁷Zn of atom 53", "is": "the nearest metal to an H on metal", "neighbours": "O at 1.99, 2.05, 2.06 and 2.07 Å; H at 1.82 Å; nearest metal Zn at 2.89 Å", "from_the_defect_Å": 1.82, "in_the_perfect_film": "O at 1.93, 1.96, 1.97 and 2.00 Å; nearest metal Zn at 2.80 Å", "moved_from_there_Å": 0.34, "in_the_perfect_film_in_r²SCAN": {"C_Q_MHz": 17.3, "η": 0.38}, "C_Q_MHz": {"r²SCAN": 11.1, "LAK": 11.5, "HSE06": 11.7}, "η": {"r²SCAN": 0.74, "LAK": 0.67, "HSE06": 0.69}}], "other_atoms_within_4_Å": {"columns": "the atom (and its neighbours), its distance from the defect in Å, C_Q in MHz in the perfect film in r²SCAN, the same here in r²SCAN, LAK and HSE06, and η here in r²SCAN", "rows": ["In 20 (5 O and 1 H, was 5 O) 1.96 273 -123 -123 -130 0.86", "O 93 (In4) 2.70 1.80 -1.83 -1.72 -1.95 0.96", "O 136 (In2Zn2) 2.78 2.42 -2.13 -2.04 2.26 0.98", "Zn 29 (4 O) 2.78 13.2 15.6 15.9 16.1 0.56", "O 118 (Zn4) 2.82 2.59 -2.68 -2.60 -2.76 0.62", "O 86 (Zn4) 2.82 2.17 2.18 2.18 2.19 0.18", "O 141 (In2Zn2) 2.88 2.67 2.74 2.64 2.76 0.31", "O 83 (In2Zn2) 2.96 1.79 1.55 1.47 1.63 0.77", "Zn 37 (4 O) 2.97 42.8 45.2 46.2 45.6 0.34", "In 16 (6 O) 2.98 101 -102 -102 -107 0.74", "O 119 (In2Zn2) 3.00 -2.84 2.65 2.60 2.65 0.87", "O 81 (Zn4) 3.11 -3.37 -3.32 -3.19 -3.42 0.45", "Zn 25 (4 O) 3.19 17.9 18.5 18.9 18.7 0.33", "O 152 (InZn3) 3.24 -1.70 -1.77 -1.70 -1.83 0.29", "Zn 67 (4 O) 3.26 23.9 22.9 23.4 23.5 0.41", "In 21 (6 O) 3.37 214 196 194 203 0.24", "Zn 62 (4 O) 3.53 -12.7 -14.8 -15.0 -15.2 0.53", "Zn 27 (4 O) 3.79 11.6 -12.6 -12.9 -13.1 0.88", "O 132 (InZn3) 3.82 2.83 2.92 2.78 3.03 0.57", "O 106 (Zn4) 3.85 2.01 1.97 1.88 2.01 0.96"]}, "run_times": ["r²SCAN ground state, with core levels and field gradients, in VASP, 2 runs (156 to 157 atoms): 474 to 632 s each on 16 vCPUs (AMD EPYC, Intel Xeon).", "LAK ground state, with core levels and field gradients, in VASP (157 atoms): 527 s on 16 vCPUs (AMD EPYC).", "HSE06 ground state, with core levels and field gradients, in VASP (157 atoms): 2,650 s on 16 vCPUs (Intel Xeon)."]}